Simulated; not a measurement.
{"formula": "Cs2Tl2PtO6", "space_group": "C2/m", "property": "band gap", "method": {"name": "HSE06, without phonons or spin–orbit coupling, but for the values that name the coupling", "program": "dft", "known_error": "We have no test on such crystals, and in our tests on nine compounds of Pd, Pt or Ir without moments, none an oxide, fluoride or chloride, HSE06 missed the measured gap by 0.3 eV on average, either way."}, "notes": ["The change that spin–orbit coupling makes to the gap is from HSE06 made self-consistent with it.", "Coordinates of k are in the reciprocal axes of the conventional cell."], "values": {"band_gap_eV": 2.41, "gap_type": "indirect", "valence_top_at": "zone-boundary point k = (0, 1, 0.5)", "conduction_bottom_at": "Γ", "least_direct_gap_eV": 2.64, "least_direct_gap_at": "Γ", "band_gap_with_spin_orbit_eV": 2.32, "least_direct_gap_with_spin_orbit_eV": 2.61}, "structure": {"cell": {"a": 5.912, "b": 10.099, "c": 7.042, "beta": 106.56}, "sites": [["Cs", "4g", 0, 0.1684, 0], ["Tl", "4h", 0, 0.3346, 0.5], ["Pt", "2c", 0, 0, 0.5], ["O", "4i", 0.2388, 0, 0.3438], ["O", "8j", 0.2006, 0.1474, 0.6576]], "relaxed_in": "r²SCAN", "starting_structure": "a guess, made by putting other elements into another crystal's structure, and relaxing or resizing it with learned potentials"}, "ground_state": {"method": "r²SCAN", "program": "dft", "energy_above_hull_meV_per_atom": 0, "band_gap_eV": 1.56, "band_gap_with_spin_orbit_eV": 1.48, "magnetic_order": "none"}, "run_times": {"this_property": ["HSE06 single point with band energies, 2 runs (11 atoms): 10 s (48 k-points, bands at 3 k-points) and 10 s (3×3×3 k-mesh, bands at 2 k-points) on 16 vCPUs (AMD EPYC).", "HSE06+SOC single point with band energies (11 atoms, 3×3×3 k-mesh, bands at 2 k-points): 52 s on 16 vCPUs (AMD EPYC).", "Together these used 19 vCPU-minutes."]}}